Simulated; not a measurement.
{"material": "amorphous SiO₂/largely crystalline HfO₂ with an oxide layer of Pm", "family": "dipole layers between amorphous silica and largely crystalline hafnia", "design": {"dopant": "Pm", "codopant": null, "share": 50}, "added_cations_1e14_per_cm2": {"Pm": 7.26}, "method": "Learned potentials made this structure. NEP89 quenched the two films, and PET-MAD relaxed them, and then, with every mass set to 25 u, melted the middle of the stack at 5000 K, held it at 3200 K for 4.5 ps, cooled it to 1400 K in 9 ps and then to 100 K, and relaxed it. r²SCAN in our DFT code at 500 eV (PAW, Γ point, dipole correction) then relaxed it for up to 12 steps, towards 0.12 eV/Å. Atoms tagged 0 stayed where the potentials put them, and those tagged 2 moved as one body. The undoped stacks' and crystalline oxides' values were calculated beforehand in our DFT code, with the same PAW files. A threshold shift is the vacuum step of a blank, which is the same stack with a layer of HfO₂, less this stack's. The learned potential is poor for open 4f shells, so it melted La in place of Pm, and only the DFT relaxation tells the two apart. There Pm is trivalent, with its 4f electrons held in the core, so their levels are left out of the gap.", "check_against_measurements": "This method missed its check: for six elements, differences between mean shifts were 0.32 V off, where 0.25 was allowed and predicting no change gives 0.44. That supports a large change's direction, and not its size. The other quantities are unchecked. No measured shift was compared for Pm.", "limits": "There is no silicon channel, gate metal or fixed charge, and the layer was put at the interface by hand. The potentials have no explicit long-range electrostatics. PET-MAD's energies favour large dipoles more than r²SCAN's do, so it probably exaggerates differences between layers. The slab's free faces can set its gap. The melt's height is fixed by an assumed volume for each oxide, which the added thickness mostly repeats.", "note": "This is one small glass. Its step scatters from glass to glass by 0.6 to 1.2 V, depending on the layer, so only the mean of many is a prediction. A state's shares are as our DFT code divides it among the atoms, and another division would give other shares.", "caution": "Some of these results are doubtful; see the notes after them.", "zero_of_the_shifts": "The blank only adds HfO₂ to HfO₂, which should shift nothing, yet its vacuum step lies 0.26 ± 0.05 V from that of the stack with no layer, for an unknown cause. So the zero of these shifts is unsure by about that much, and those from the blank were mostly more negative than the measured ones.", "threshold_shift_of_all_cells_V": {"mean": -0.532, "standard_error": 0.08, "cells": 127, "mean_from_the_stack_with_no_layer": -0.267}, "r2SCAN": {"vacuum_step_hafnia_less_silica_eV": -1.205, "slab_gap_eV": 3.895, "highest_filled_state_shares": {"Si": 0.0, "O": 0.94, "Hf": 0.03, "Pm": 0.03}, "lowest_empty_state_shares": {"Si": 0.0, "O": 0.39, "Hf": 0.58, "Pm": 0.02}, "threshold_shift_V": -0.937, "largest_force_left_eV_per_angstrom": 0.103, "dopants": {"Pm": {"effective_coordination_number": 5.48, "oxygen_bond_angstrom": 2.378, "share_of_its_oxygens_on_Si": 0.55, "share_of_its_oxygens_on_Hf": 0.59}}, "Si_O_Si_bridges": 39, "oxygens_on_one_Si": 18, "O_O_bonds": 0}, "structure_from_the_learned_potentials": {"cell_angstrom": [10.5, 10.5, 30.0], "elements": "Si Si O O O Si O Si Si O O Si O O Si O O O O O O Si O O Si Si Si Si O O O Si O O O O Si O Si O O O O O Si O O O Si O O Si O Si O O Si O O O Si O Si O O O O O Si O Si O Hf O Hf O O O O O O O O O Hf Hf Hf Hf O O O O O O O Hf Hf Hf O O O O O Hf Hf O O O O Hf O Hf O O O Hf O Hf Hf O Hf O O Hf O O O O Hf Hf Hf O Hf O O O O O Hf O Hf O O O O Pm O O O Pm O Pm O O O O O Pm Pm O Pm O Pm Pm", "tags": "11010011101110000100101101000010011000100000001101111100010111110011101111111111112121212122211211222122222122221212212212121221212111212111122211111111111111111111", "positions_angstrom": [[9.997, 2.635, 17.805], [5.75, 7.53, 9.761], [6.332, 1.3, 5.453], [2.96, 5.758, 12.658], [5.314, 8.679, 8.661], [4.929, 1.329, 6.307], [3.715, 2.015, 12.201], [7.878, 3.54, 10.817], [7.02, 0.84, 12.088], [9.841, 3.925, 7.18], [7.056, 4.559, 11.756], [6.289, 1.735, 14.827], [1.409, 3.624, 11.752], [1.359, 10.039, 5.7], [8.41, 9.022, 7.647], [3.289, 8.158, 5.88], [5.456, 6.79, 6.676], [0.147, 9.739, 15.42], [3.045, 9.826, 7.893], [9.927, 9.384, 7.218], [4.514, 6.611, 10.296], [8.284, 3.799, 7.642], [0.469, 1.228, 11.223], [7.134, 2.065, 11.035], [10.483, 0.13, 6.345], [10.138, 7.19, 12.592], [7.74, 1.018, 6.228], [6.879, 6.454, 7.371], [4.402, 2.863, 6.387], [0.426, 1.409, 7.215], [9.402, 3.334, 11.365], [3.821, 6.833, 6.659], [3.861, 0.31, 5.617], [5.565, 0.147, 12.08], [10.23, 2.774, 16.209], [8.003, 7.577, 7.042], [0.567, 2.962, 7.606], [3.082, 6.84, 8.137], [0.352, 2.764, 10.823], [7.867, 2.301, 7.214], [8.279, 9.181, 9.239], [9.19, 0.723, 5.474], [6.716, 6.516, 8.99], [3.444, 5.372, 6.033], [4.472, 10.071, 8.666], [1.948, 3.514, 7.032], [6.843, 5.869, 15.12], [4.066, 0.204, 10.08], [2.856, 9.693, 6.262], [0.689, 8.297, 13.17], [5.697, 7.863, 16.47], [3.458, 5.81, 9.301], [6.576, 8.194, 10.971], [6.545, 7.479, 15.092], [8.104, 3.951, 9.234], [0.556, 2.949, 9.225], [3.469, 4.04, 6.982], [7.342, 1.224, 13.645], [7.447, 10.14, 7.009], [7.895, 8.359, 15.37], [3.436, 2.186, 13.843], [2.899, 10.042, 12.315], [1.795, 5.197, 11.701], [9.205, 0.344, 20.329], [3.98, 4.497, 8.487], [5.157, 0.792, 7.841], [2.18, 5.46, 10.151], [8.143, 10.214, 11.697], [4.02, 0.494, 11.661], [7.414, 4.981, 6.946], [8.067, 8.848, 10.816], [9.157, 7.871, 11.487], [7.573, 6.769, 20.463], [4.316, 7.719, 18.828], [7.711, 1.65, 20.122], [3.519, 3.727, 14.314], [2.065, 8.799, 18.113], [6.565, 0.5, 18.978], [4.745, 1.396, 14.441], [10.424, 5.713, 16.296], [6.009, 5.539, 20.01], [3.324, 9.273, 15.361], [2.39, 9.556, 24.538], [0.513, 1.465, 18.371], [2.388, 2.872, 23.013], [4.146, 3.027, 20.215], [5.887, 8.121, 23.018], [9.508, 5.93, 18.098], [4.138, 6.718, 22.532], [2.039, 1.501, 14.3], [9.389, 9.552, 24.543], [7.638, 9.24, 22.726], [2.387, 1.496, 24.485], [3.296, 2.213, 16.852], [3.311, 4.892, 19.998], [4.14, 0.207, 24.11], [3.575, 7.927, 16.832], [0.466, 1.224, 20.424], [2.388, 6.746, 24.488], [0.638, 9.239, 22.722], [0.641, 6.718, 22.531], [9.396, 8.007, 20.744], [0.638, 3.989, 22.72], [5.888, 2.873, 23.013], [7.639, 0.205, 24.111], [2.386, 4.304, 24.539], [7.636, 6.72, 22.532], [2.58, 7.944, 20.782], [4.137, 1.468, 22.529], [7.639, 5.456, 24.111], [0.641, 1.468, 22.527], [9.388, 2.872, 23.012], [9.655, 2.905, 20.885], [5.89, 4.301, 24.542], [7.702, 7.087, 18.458], [4.138, 5.456, 24.113], [7.64, 1.468, 22.528], [4.968, 1.362, 17.685], [0.639, 5.455, 24.11], [9.389, 6.743, 24.485], [0.028, 7.736, 15.534], [4.139, 3.99, 22.724], [4.215, 9.985, 17.657], [9.388, 8.122, 23.017], [5.527, 7.503, 13.807], [4.141, 9.242, 22.721], [9.388, 1.492, 24.481], [5.92, 7.951, 20.948], [2.389, 8.122, 23.015], [0.602, 8.21, 19.641], [0.639, 0.207, 24.109], [5.145, 3.222, 18.479], [4.271, 6.567, 20.445], [1.972, 2.87, 20.816], [5.888, 9.55, 24.547], [8.531, 2.337, 18.415], [9.389, 4.302, 24.54], [1.525, 10.081, 20.182], [3.418, 9.558, 19.518], [6.529, 3.332, 14.876], [0.464, 4.549, 20.47], [5.889, 1.49, 24.48], [7.639, 3.99, 22.723], [5.886, 6.741, 24.488], [8.194, 4.725, 17.192], [1.877, 0.395, 16.514], [3.83, 1.112, 19.546], [9.509, 6.639, 13.981], [0.208, 3.998, 18.489], [0.502, 0.166, 13.124], [0.829, 6.262, 19.371], [5.393, 4.996, 13.309], [9.072, 5.345, 20.135], [0.391, 5.988, 11.866], [10.023, 7.987, 17.72], [1.925, 7.185, 15.57], [3.855, 5.834, 16.717], [8.79, 4.421, 15.023], [7.525, 9.302, 17.494], [6.0, 2.708, 20.932], [2.232, 4.409, 16.273], [6.489, 0.989, 16.264], [6.008, 5.312, 17.596], [3.218, 8.076, 13.462]]}, "structure_after_r2SCAN": {"cell_angstrom": [10.5, 10.5, 30.0], "elements": "Si Si O O O Si O Si Si O O Si O O Si O O O O O O Si O O Si Si Si Si O O O Si O O O O Si O Si O O O O O Si O O O Si O O Si O Si O O Si O O O Si O Si O O O O O Si O Si O Hf O Hf O O O O O O O O O Hf Hf Hf Hf O O O O O O O Hf Hf Hf O O O O O Hf Hf O O O O Hf O Hf O O O Hf O Hf Hf O Hf O O Hf O O O O Hf Hf Hf O Hf O O O O O Hf O Hf O O O O Pm O O O Pm O Pm O O O O O Pm Pm O Pm O Pm Pm", "tags": "11010011101110000100101101000010011000100000001101111100010111110011101111111111112121212122211211222122222122221212212212121221212111212111122211111111111111111111", "positions_angstrom": [[10.105, 2.619, 17.517], [5.755, 7.53, 9.758], [6.332, 1.3, 5.453], [3.048, 5.658, 12.572], [5.314, 8.679, 8.661], [4.929, 1.329, 6.307], [3.811, 1.934, 12.181], [7.896, 3.504, 10.806], [7.15, 0.773, 12.022], [9.841, 3.925, 7.18], [6.994, 4.453, 11.745], [6.437, 1.743, 14.725], [1.497, 3.517, 11.686], [1.359, 10.039, 5.7], [8.41, 9.022, 7.647], [3.289, 8.158, 5.88], [5.456, 6.79, 6.676], [0.327, 9.706, 15.195], [3.045, 9.826, 7.893], [9.927, 9.384, 7.218], [4.507, 6.624, 10.287], [8.284, 3.799, 7.642], [0.335, 1.202, 11.231], [7.271, 1.971, 10.943], [10.483, 0.13, 6.345], [10.179, 7.105, 12.481], [7.74, 1.018, 6.228], [6.879, 6.454, 7.371], [4.402, 2.863, 6.387], [0.426, 1.409, 7.215], [9.427, 3.414, 11.366], [3.821, 6.833, 6.659], [3.861, 0.31, 5.617], [5.684, 0.095, 12.028], [10.26, 2.837, 15.927], [8.003, 7.577, 7.042], [0.567, 2.962, 7.606], [3.082, 6.84, 8.137], [0.327, 2.734, 10.819], [7.867, 2.301, 7.214], [8.279, 9.181, 9.239], [9.19, 0.723, 5.474], [6.716, 6.516, 8.99], [3.444, 5.372, 6.033], [4.472, 10.071, 8.666], [1.948, 3.514, 7.032], [6.906, 5.881, 14.959], [4.088, 0.209, 10.068], [2.856, 9.693, 6.262], [0.788, 8.198, 12.967], [5.736, 7.818, 16.294], [3.459, 5.811, 9.297], [6.601, 8.158, 10.971], [6.531, 7.476, 14.873], [8.104, 3.951, 9.234], [0.556, 2.949, 9.225], [3.469, 4.04, 6.982], [7.456, 1.233, 13.549], [7.447, 10.14, 7.009], [7.792, 8.475, 15.058], [3.544, 2.138, 13.805], [3.022, 9.929, 12.264], [1.849, 5.096, 11.657], [9.351, 0.32, 20.057], [3.98, 4.497, 8.487], [5.157, 0.792, 7.841], [2.159, 5.459, 10.111], [8.24, 10.104, 11.702], [4.139, 0.422, 11.651], [7.414, 4.981, 6.946], [8.108, 8.771, 10.797], [9.198, 7.724, 11.349], [7.683, 6.725, 20.188], [4.428, 7.776, 18.583], [7.823, 1.58, 19.841], [3.593, 3.69, 14.234], [2.143, 8.777, 17.848], [6.666, 0.426, 18.723], [4.863, 1.395, 14.439], [10.538, 5.675, 16.09], [6.078, 5.516, 19.714], [3.371, 9.193, 15.147], [2.53, 9.506, 24.257], [0.622, 1.422, 18.037], [2.528, 2.822, 22.731], [4.288, 3.064, 19.946], [6.028, 8.07, 22.737], [9.605, 5.916, 17.866], [4.278, 6.667, 22.251], [2.159, 1.415, 14.223], [9.53, 9.502, 24.261], [7.778, 9.189, 22.444], [2.528, 1.446, 24.204], [3.298, 2.226, 16.708], [3.348, 4.915, 19.811], [4.28, 0.156, 23.828], [3.625, 7.854, 16.616], [0.59, 1.231, 20.124], [2.529, 6.696, 24.206], [0.778, 9.189, 22.441], [0.781, 6.668, 22.25], [9.496, 7.976, 20.473], [0.778, 3.939, 22.438], [6.028, 2.822, 22.731], [7.78, 0.155, 23.83], [2.526, 4.254, 24.258], [7.777, 6.669, 22.25], [2.692, 7.944, 20.522], [4.277, 1.418, 22.247], [7.779, 5.406, 23.83], [0.781, 1.417, 22.245], [9.529, 2.821, 22.731], [9.813, 2.896, 20.613], [6.03, 4.25, 24.26], [7.775, 7.079, 18.193], [4.278, 5.406, 23.832], [7.78, 1.417, 22.246], [5.036, 1.391, 17.447], [0.779, 5.405, 23.829], [9.529, 6.692, 24.204], [0.167, 7.711, 15.358], [4.279, 3.94, 22.443], [4.221, 10.042, 17.382], [9.529, 8.071, 22.735], [5.429, 7.362, 13.659], [4.282, 9.192, 22.44], [9.529, 1.441, 24.2], [6.048, 7.917, 20.679], [2.53, 8.072, 22.734], [0.701, 8.22, 19.387], [0.78, 0.156, 23.827], [5.244, 3.276, 18.194], [4.369, 6.58, 20.173], [2.113, 2.825, 20.524], [6.028, 9.5, 24.265], [8.662, 2.311, 18.175], [9.529, 4.252, 24.258], [1.662, 10.094, 19.904], [3.538, 9.586, 19.265], [6.633, 3.349, 14.771], [0.633, 4.535, 20.199], [6.03, 1.44, 24.198], [7.779, 3.94, 22.441], [6.026, 6.691, 24.206], [8.27, 4.713, 17.011], [2.022, 0.318, 16.329], [4.023, 1.125, 19.328], [9.514, 6.655, 13.888], [0.352, 3.963, 18.228], [0.816, 0.029, 12.987], [0.92, 6.275, 19.112], [5.437, 4.942, 13.303], [9.199, 5.327, 19.884], [0.426, 5.824, 11.903], [10.093, 7.98, 17.452], [2.043, 7.08, 15.316], [3.945, 5.761, 16.567], [8.848, 4.475, 14.893], [7.485, 9.238, 17.204], [6.138, 2.686, 20.649], [2.326, 4.327, 16.123], [6.656, 0.971, 16.138], [6.121, 5.337, 17.368], [3.211, 7.919, 13.322]]}, "notes_on_the_results": {"known_limit": "Where our DFT code holds a lanthanide's 4f shell in the core, it uses pslibrary's PAW files with an added f projector. That projector was set by agreement with VASP, so a repeat in VASP isn't wholly independent. "}, "run_times": ["melt and quench of 2 cells with the learned potential PET-MAD, 64 runs (164 atoms): 2,072 to 5,028 s each on 4 vCPUs (AMD EPYC, Intel Xeon).", "r²SCAN relaxation in our DFT code, 128 runs (164 atoms): 156 to 1,005 s each on 16 vCPUs (AMD EPYC, Intel Xeon).", "HSE06 single point in our DFT code, 4 runs (164 atoms): 430 to 716 s each on 16 vCPUs (AMD EPYC, Intel Xeon)."]}